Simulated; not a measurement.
{"formula": "SiC", "space_group": "R3m", "property": "point defect", "of": {"defect": "interstitial Si"}, "method": {"name": "HSE06 supercell at one k-point, with the atoms held where r²SCAN left them after a search in PBEsol, and corrected for its size", "program": "VASP 6.6.1, with our DFT code for the band gap and the permittivities, and pydefect 0.10.1 for the correction", "known_error": "This sort of defect wasn't checked systematically, but donors' levels deeper than 0.1 eV were 0.3 eV from measured ones on average, and anion vacancies' 0.5 eV."}, "notes": ["Charges from +4 to 0 were calculated, in a supercell of 120 atoms whose images lie 10.7 Å apart. There, at one mean-value k-point, away from Γ, VASP relaxed 23 defect structures with PBEsol, and then, with r²SCAN, the best at each charge that the defect held. A relaxation stops, often at its first step in the second functional, once it is predicted to gain under 4 meV more in the first or 8 meV in the second, and that gain is counted. One that runs out of steps may have up to 50 meV left. The size correction (after Kumagai and Oba) uses a static permittivity of 9.8 to 10.3 by axis.", "Only its likeliest places were calculated, so a lower one may have been missed. Only the nearest neighbours are listed, so longer bonds may be left out.", "The remaining notes are on the crystal's structure and ground state.", "The gap in r²SCAN is typically 20 to 30% too narrow, by our tests."], "caution": "Some of these results are doubtful; see the notes after them.", "structure": {"cell": {"a": 3.078, "c": 37.775}, "sites": [["Si", "3a", 0, 0, 0], ["Si", "3a", 0, 0, 0.1334], ["Si", "3a", 0, 0, 0.2668], ["Si", "3a", 0, 0, 0.5334], ["Si", "3a", 0, 0, 0.7334], ["C", "3a", 0, 0, 0.05], ["C", "3a", 0, 0, 0.1833], ["C", "3a", 0, 0, 0.3167], ["C", "3a", 0, 0, 0.5835], ["C", "3a", 0, 0, 0.7835]], "relaxed_in": "r²SCAN", "starting_structure": "a calculated one from the Materials Project"}, "values": {"host_band_gap_eV": 2.85, "stable_charges": [4, 2, 0], "further_charges_may_be_stable": true, "transition_levels": [{"charges": "+4/+2", "above_valence_band_eV": 1.13, "below_conduction_band_eV": 1.73}, {"charges": "+2/0", "above_valence_band_eV": 2.41, "below_conduction_band_eV": 0.44}]}, "ground_state": {"method": "r²SCAN", "program": "our DFT code", "energy_above_hull_meV_per_atom": 0, "magnetic_order": "none"}, "notes_on_the_results": {"notes": ["VASP then ran HSE06 on five of the defect's structures and on the perfect cell, with the atoms held. Those are the states that were stable in r²SCAN or might become so, and the hybrid hasn't tested any other charge. The valence-band top is the perfect cell's highest level, moved by r²SCAN's step from its k-point to the true top, and the gap of 2.9 eV is HSE06's by our DFT code.", "As the Fermi level rises through the gap, the defect's charge goes from +4 to +2, then 0. (+4/+2) lies 1.13 eV above the valence-band top and 1.73 eV below the conduction-band bottom. It takes more than one electron at once (negative U), and there the charge +3 lies 0.30 eV higher. (+2/0) lies 2.41 eV above the valence-band top and 0.44 eV below the conduction-band bottom. It takes more than one electron at once (negative U), and there the charge +1 lies 0.24 eV higher by a hydrogen-like estimate. No negative state was found to be stable in the gap.", "Counting from the valence-band top, the study from r²SCAN's energies, in the same gap, has (+4/+2) at 1.19 eV; (+2/0) at 2.43 eV.", "At a charge of +2, it has 3 C at 1.86 Å. At a charge of 0, it has 3 C at 1.78 to 2.00 Å and 1 Si at 2.10 Å, and one Si atom has moved 1.1 Å away from it. At a charge of +4, it has 4 C at 1.83 Å.", "No run was made at a negative charge, since the search stops where PBEsol shows no level of the defect's own for more electrons, so such a state isn't ruled out.", "HSE06 often makes so wide a gap too narrow, by a few tenths of an eV or, in the widest, by over 2 eV, so levels may lie further from one edge or both than is given, and one just inside the true gap may be missed.", "The remaining notes are on the crystal's structure and ground state.", "Another structure of this formula is level with the crystal within the error of its estimate. The estimate rests on a stored DFT result in VASP's r²SCAN, shifted by a fit to the scale of our DFT code's r²SCAN. Only the shift depends on a structure that a learned potential relaxed."]}, "run_times": {"this_property": ["Our DFT code, r²SCAN single point (10 atoms, 121 k-points): 5 s on 4 vCPUs (AMD EPYC).", "Our DFT code, HSE06 single point with band energies (10 atoms, 121 k-points, bands at 2 k-points): 2.6 min on 16 vCPUs (AMD EPYC).", "Our DFT code, r²SCAN single point with band energies (10 atoms, 200 k-points, bands at 4 k-points): 7 s on 4 vCPUs (AMD EPYC).", "Our DFT code, r²SCAN DFPT Γ-point phonons, permittivity and Born charges with their ground state (10 atoms, 121 k-points, 256-point k-mesh for the density and further k-points of its own for the field's response): 18 s on 16 vCPUs (AMD EPYC).", "pydefect, finite-size charge corrections, 25 runs: 2 to 3 s each on 4 vCPUs, summing to 52 s.", "Its runs, timed or not, include those on the perfect crystal, and the semilocal search for the defect's structures."]}}